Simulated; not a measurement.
{"formula": "SrMnCoAs2", "space_group": "I-4m2", "property": "magnetic moments under pressure", "method": {"name": "r²SCAN, from cells of slightly less and more volume with the shape and atoms relaxed, at 0 K", "program": "dft", "known_error": "In our tests of r²SCAN on three strongly magnetic metals, the net moment's fall with pressure was within 12% of the measured one in two of them, but three times too small in YFe₂, and in 29 crystals whose d ln m/d ln V was 1 or more, another meta-GGA found no magnetic order in half, and typically differed by a factor of two in the rest."}, "notes": ["The remaining notes are on the crystal's structure and ground state.", "r²SCAN puts the magnetic metals Cr, Fe and Co too low in energy beside many of their compounds, so one that has been made can seem unstable, most of all where that element is among its competing phases.", "r²SCAN can give a metal moments that are too large, or that the real one lacks, and can choose the wrong order."], "caution": "The crystal's structure or ground state is in some doubt; see the notes after the results.", "structure": {"cell": {"a": 3.995, "c": 12.791}, "sites": [["Sr", "2a", 0, 0, 0], ["Mn", "2c", 0, 0.5, 0.25], ["Co", "2d", 0, 0.5, 0.75], ["As", "4e", 0, 0, 0.3625]], "relaxed_in": "r²SCAN", "starting_structure": "a calculated one from the Open Quantum Materials Database"}, "values": {"log_moment_slope_with_log_volume": 0.59, "hydrostatic_bulk_modulus_GPa": 54.5}, "ground_state": {"method": "r²SCAN", "program": "dft", "energy_above_hull_meV_per_atom": 47, "magnetic_order": "antiferromagnetic"}, "notes_on_the_results": {"notes": ["With 2% less and more volume (steps of 0.02 in ln V), and the shape and atoms relaxed, in the same magnetic order, the pressure changes by +1.13 and −1.05 GPa, which is a bulk modulus of 54.5 GPa. Each 1% of volume changes a by 0.29% and c by 0.42%.", "The integral of the spin density's size, which is 1.25 μB per atom, changes by −1.22% when squeezed and by +1.15% when stretched, so d ln m/d ln V is 0.59.", "The remaining notes are on the crystal's structure and ground state.", "In its magnetic order, a distortion strains the crystal by up to 1.3% and shifts atoms by up to 0.08 Å, which is averaged out in the structure that is given.", "The ground state's bands, in r²SCAN, touch or overlap only slightly, and that functional can close a real gap."]}, "run_times": {"this_property": ["r²SCAN relaxation in a fixed cell, 6 runs (20 atoms, 240 k-points, spin-polarised): from 71 s (1 step) to 2.4 min (5 steps) on 16 vCPUs (AMD EPYC), summing to 10 min."]}}